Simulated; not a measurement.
{"title": "Selective deposition: Ru(dmbd)(CO)₃ [tricarbonyl(2,3-dimethylbutadiene)ruthenium] on a layer of the inhibitor aniline on bare Cu(111)", "layer": {"each_molecule_binds_by": "aniline → C₆H₆N* + ½ H₂", "molecules_in_the_full_cell": 8, "molecules_per_nm2": 5.4, "note": "The layer is taken as given here, whether or not it would form and last at a process's temperature."}, "notation": "A star marks what is bound to the surface, and an inhibitor's group is written as its formula in square brackets.", "series": [{"series": "Selective deposition: Ru(dmbd)(CO)₃ [tricarbonyl(2,3-dimethylbutadiene)ruthenium] on a layer of aniline on each surface", "what_changes": "the surface"}, {"series": "Selective deposition: each precursor on a layer of aniline on bare Cu(111)", "what_changes": "the precursor"}, {"series": "Selective deposition: Ru(dmbd)(CO)₃ [tricarbonyl(2,3-dimethylbutadiene)ruthenium] on a layer of each inhibitor on bare Cu(111)", "what_changes": "the inhibitor"}], "method": {"slab": "The slab was cut from the bulk crystal, with 4 atomic layers. The lowest 2 are held at the bulk's places. Its pattern was then repeated in a wider cell. Learned potentials proposed the layer's packing. For this record DFT relaxed all but the 54 held atoms of the slab's 212 (Cu₁₀₈C₄₈H₄₈N₈), in a periodic cell of 13.08 by 13.08 Å at 120° (1.48 nm²) that is 32.5 Å high. Those atoms and that height are the full layer's.", "dft": "Plane-wave PAW DFT, with a cutoff of 540 eV (around which the plane waves fade out), a 2×2 mesh of k-points shifted from Γ by 0.5 and 0.5 of a step, Gaussian smearing of 0.2 eV and a dipole correction. Each gas is one molecule in a box, at the same cutoff. Structures were converged on r²SCAN+rVV10's own forces, to 0.05 eV/Å, or at worst 0.1, unless a doubt says otherwise, by our optimiser, in which a learned potential only chooses the next point. Each energy is then a single point with a search for lower electronic states, magnetic ones included. The values in optB88-vdW and rev-vdW-DF2 are such single points on r²SCAN+rVV10's structures, and not those methods' own minima or saddles.", "search": "The structures were proposed by the potential PET-MAD (PET-MAD-S 1.6, learned from r²SCAN without spin), with D3(BJ) added. For binding, the whole precursor was dropped on the layer from up to 24 starts, and the lowest were briefly annealed with the layer. A reaction's own start counts as bound too, unless the potential's way in to it has a hump that would hinder it. A lower start behind such a hump is noted, or listed as a reaction if it binds by over 1.8 eV. Each search's energies count from the lowest, in DFT, of a few forms of the layer alone, among them any lower one that it had itself made. These reactions were searched, unless a note says otherwise: up to three sorts with the face itself, at the roomiest places that the layer leaves, and the likeliest of a few sorts of attack on the inhibitor. For each, the precursor was lowered into the layer from up to 24 starts, held with its bonds half made, and annealed. The lowest structures were climbed to saddles, or scanned along those bonds. Where the top was low, the precursor was also drawn back out by stages, to look for a higher point on its way in. DFT then converged the best path's top and its products, but didn't follow the path between them. A saddle has a negative curvature in DFT along the reacting bonds, and may have soft unstable motions besides. Where none was reached, the top is a structure that springs held, without the springs' energy, which can lie above or below the true saddle. Where the way in has a top too, the values are for the one whose free energy at 500 K is estimated to be higher, and each rate takes whichever is higher by its own method and temperature. A second learned potential also annealed some of the best structures, and its structure is used where DFT found that clearly lower. A lower pose or path, or another reaction altogether, may exist.", "states": "All of these are r²SCAN+rVV10's, unless a key names another method. An atom's number is its place in the cell, and a bonded neighbour is any atom within about 1.3 times the sum of the covalent radii, which at a saddle can be a mere contact. The dipole is the whole cell's, and is positive where its positive end is on top. The room above a site is the mean distance to the inhibitors' nearest heavy atom from points 1.5, 3 and 4.5 Å above it, each counted up to 6 Å.", "rates": "Rates are by transition-state theory, from each named method's energies on r²SCAN+rVV10's structures, with a value for each temperature. The spread is the range of the methods' logarithms. rev-vdW-DF2 and optB88-vdW are close kin, so their agreement shows little. Gases are ideal, with their translation, rigid rotation, symmetry number and spin. Estimated vibrations come from a rule of ours, which turns a gas's rigid motions into soft vibrations and is fitted to calculated ones, so their prefactors are only typical ones. On 919 calculated states, most of them outside that fit, it misses the free energy's thermal part by 12% on average (about 13-fold in a rate at 280 °C), and by far more with bulky ligands, so it's shifted to match a like calculated state where there is one. Every site is taken to cover 0.2 nm², to match the calculated one, to ignore its neighbours and to trap each molecule that strikes it while it's empty. Desorption follows from that by detailed balance. “At once” marks a constant over kT/h, about 10¹³ s⁻¹, where this theory fails and no spread is given. Tunnelling, other conformers and a weakly bound molecule's free gliding are left out, so the spread isn't the whole error. These are single steps on an ideal face, and not rates of growth."}, "known_errors": ["This method's transition states missed our check against measurements: r²SCAN+rVV10 put 18 of 19, mostly of small molecules on silicon and metals, lower against the gas than experiments do, and was off by 0.38 eV on average (76% of their mean size, or 3.7 decades in a rate at 250 °C), and rev-vdW-DF2 by 0.30 eV (59%). A second check judged r²SCAN+rVV10's mean errors by pass marks that we fixed beforehand. Its measurements are mostly of small molecules, and its desorptions mostly of weakly bound ones, near 200 K. The 55 free-energy barriers to desorption from metals were 22% off, mostly too high, which passes, but is no better than guessing one value for all (rev-vdW-DF2 was 30% off, mostly too low, and misses). Without Au and Ag r²SCAN+rVV10's error is 32%, which would miss. The 31 on bare oxides and graphite were 18% off, which passes (rev-vdW-DF2 was 29% off, and misses). The 20 prefactors of desorption were 1.5 decades off, mostly too high, which only just passes, but is no better than guessing one value for all. The 16 free-energy barriers to a first reaction on metals were 26% off, mostly too low, which misses (rev-vdW-DF2 was 26% off, mostly too low, and misses). The 14 free-energy barriers to a layer's decomposition on metals were 51% off, mostly too high, which misses, and is no better than guessing one value for all (rev-vdW-DF2 was 50% off, and misses). The worst was four times too high, in a perfect layer that left its fragments no free site, and 3 more layers gave no value. The 10 chances that a precursor reacts at a collision were 4.2 decades off, too high in 8, which misses, and is no better than guessing one value for all (rev-vdW-DF2 was 4.0 decades off, too high in 8, and misses). About half of those references are our estimates from the dose that saturates a face, whereas the calculation is for its best site. The 12 chances that H₂ or CH₄ reacts at a collision with a metal were 1.6 decades off, too high in 12, which passes (rev-vdW-DF2 was 1.0 decades off, too high in 10, and passes). The 43 full layers' densities were 27% off, which misses. On metals the outcome was right for 42 of 43 molecules that react on heating, and 18 of 27 that leave whole, which misses. Another 5 of its slowest cases hadn't ended. No rate was checked for a precursor of Mo, Ru or Hf, on a native oxide, or for any precursor on a layer.", "The layer is one packing in a small periodic cell, on an ideal slab, and a missing molecule repeats in every cell. A real layer has a range of gaps, and boundaries and dirt, and can spread aside to make room. A co-reactant can also change it, as by hydrolysing a silane's remaining ligands. So these numbers don't say whether a real film grows. No barrier in a layer has been checked against a measurement.", "Forty cases on layers were searched again, from another seed and with twice the effort. In r²SCAN+rVV10, 76 bound states moved by 0.06 eV on average (5% of the binding), and three were lower by 0.2 to 0.9 eV. 126 reactions' tops moved by 0.15 eV (13% of their mean distance from the gas's level): 12 were lower by 0.2 to 1.3 eV, and 14 higher by 0.2 to 1.0. So the fastest rate at 250 °C moved over a hundredfold on 17 of 75 faces. Both searches share their potentials and their rules for sites, and can miss the same path.", "Outside the rates, energies are electronic ones, extrapolated to no smearing, with no zero-point, thermal or entropy terms and no spin–orbit coupling. They hold for this slab and coverage, and the slab's size wasn't varied for this case.", "These are calculated steps on ideal slabs, and no forecast of whether or where a film grows, even where the methods agree. A rule that we built on such steps called 22 of 50 published cases of selective deposition rightly (44%), where always saying “no selectivity” gets 25."], "on_the_full_layer": {"the_layer_alone": {"room_above_the_roomiest_site_Å": 1.9, "work_function_eV": 3.88, "dipole_e_Å": 0.87}, "binding": {"value": {"quantity": "adsorption energy of the whole precursor, which is negative where it binds", "eV": {"r²SCAN+rVV10": -0.48, "optB88-vdW": -0.63, "rev-vdW-DF2": -0.42}, "agreement": "The slab's 3 methods with dispersion agree on the sign, and span 0.21 eV, or 44% of r²SCAN+rVV10's value."}, "held_by": "no bond or hydrogen bond, going by distances", "shortest_distances_Å": {"its O to an inhibitor's H": 2.48}, "height_of_its_Ru_above_the_undisturbed_layer's_highest_heavy_atom_Å": 4.4, "bader_charge_of_the_bound_molecule_e": -0.01}, "reactions": [{"sort": "scission of its Ru–CO bond", "equation": "Ru(dmbd)(CO)₃ → Ru(dmbd)(CO)₂* + CO*", "outcome": "Its products didn't keep their bonds as DFT relaxed them."}, {"sort": "scission of its Ru–dmbd bond", "equation": "Ru(dmbd)(CO)₃ → Ru(CO)₃* + dmbd*", "outcome": "Its products didn't keep their bonds as DFT relaxed them."}], "not_searched": ["No attack on the inhibitor was searched, since none of the usual sorts suits it and this precursor."], "rates": {"celsius": [150, 250, 350], "gas_pressure_Pa": 10, "log10_collisions_with_a_site_per_second": [4.2, 4.1, 4.1], "the_whole_molecule": {"vibrations": "estimated", "entropy_of_adsorption_J_per_mol_K_at_250_C_and_1_bar": -201, "desorption": {"log10_rate_constant_per_second": {"r²SCAN+rVV10": ["at once", "at once", "at once"], "rev-vdW-DF2": ["at once", "at once", "at once"], "optB88-vdW": [12.3, "at once", "at once"]}}, "log10_share_of_sites_taken_if_it_did_not_react": {"r²SCAN+rVV10": [-9.9, -10.8, -11.4], "rev-vdW-DF2": [-10.6, -11.3, -11.8], "optB88-vdW": [-8.1, -9.4, -10.2], "spread": [2.5, 1.9, 1.6]}}}, "notes_on_the_results": {"doubts": ["No reaction with lasting products was found, which doesn't show that there is none."]}}, "on_the_layer_with_one_molecule_missing": {"the_layer_alone": {"room_above_the_roomiest_site_Å": 2.7, "work_function_eV": 3.91, "dipole_e_Å": 0.85}, "binding": {"value": {"quantity": "adsorption energy of the whole precursor, which is negative where it binds", "eV": {"r²SCAN+rVV10": -0.51, "optB88-vdW": -0.67, "rev-vdW-DF2": -0.44}, "agreement": "The slab's 3 methods with dispersion agree on the sign, and span 0.23 eV, or 45% of r²SCAN+rVV10's value."}, "held_by": "no bond or hydrogen bond, going by distances", "shortest_distances_Å": {"its C to an inhibitor's H": 2.65}, "height_of_its_Ru_above_the_undisturbed_layer's_highest_heavy_atom_Å": 3.6, "bader_charge_of_the_bound_molecule_e": -0.02}, "reactions": [{"sort": "scission of its Ru–CO bond", "equation": "Ru(dmbd)(CO)₃ → Ru(dmbd)(CO)₂* + CO*", "outcome": "Its products didn't keep their bonds as DFT relaxed them."}, {"sort": "scission of its Ru–dmbd bond", "equation": "Ru(dmbd)(CO)₃ → Ru(CO)₃* + dmbd*", "outcome": "Its products didn't keep their bonds as DFT relaxed them."}], "not_searched": ["No attack on the inhibitor was searched, since none of the usual sorts suits it and this precursor."], "rates": {"celsius": [150, 250, 350], "gas_pressure_Pa": 10, "log10_collisions_with_a_site_per_second": [4.2, 4.1, 4.1], "the_whole_molecule": {"vibrations": "estimated", "entropy_of_adsorption_J_per_mol_K_at_250_C_and_1_bar": -201, "desorption": {"log10_rate_constant_per_second": {"r²SCAN+rVV10": ["at once", "at once", "at once"], "rev-vdW-DF2": ["at once", "at once", "at once"], "optB88-vdW": [11.8, "at once", "at once"]}}, "log10_share_of_sites_taken_if_it_did_not_react": {"r²SCAN+rVV10": [-9.5, -10.5, -11.1], "rev-vdW-DF2": [-10.3, -11.1, -11.6], "optB88-vdW": [-7.6, -8.9, -9.8], "spread": [2.7, 2.2, 1.8]}}}, "notes_on_the_results": {"doubts": ["No reaction with lasting products was found, which doesn't show that there is none."]}}, "run_times": ["annealing of the layer with the learned potential PET-MAD and D3(BJ), 2 runs (199 to 212 atoms): 478 to 1,169 s each on 16 vCPUs (AMD EPYC, Intel Xeon).", "search for the precursor's poses on the layer with the learned potential PET-MAD and D3(BJ), 2 runs (222 to 235 atoms): 1,201 to 1,250 s each on 16 vCPUs (Intel Xeon).", "search for the precursor's reaction in the layer with the learned potential PET-MAD and D3(BJ), 4 runs (222 to 235 atoms): 2,479 to 4,307 s each on 16 vCPUs (AMD EPYC, Intel Xeon).", "r²SCAN+rVV10 relaxation of a molecule in the DFT code, with the learned potential PET-MAD choosing the steps (23 atoms): 43 s on 16 vCPUs (AMD EPYC).", "r²SCAN+rVV10 single point of a molecule in the DFT code, with a search for lower electronic states (23 atoms): 45 s on 16 vCPUs (AMD EPYC).", "r²SCAN+rVV10 relaxation, with the learned potential PET-MAD choosing the steps, 10 runs (199 to 235 atoms): 140 to 2,549 s each on 16 vCPUs (AMD EPYC, Intel Xeon).", "anneals by molecular dynamics, and relaxations with a learned potential, and not DFT, 2 runs (222 to 235 atoms): 121 to 255 s each on one shared H100.", "a run of the DFT code that needed more memory, 5 runs (222 to 235 atoms): 375 to 1,701 s each on 16 vCPUs (AMD EPYC, Intel Xeon).", "r²SCAN+rVV10 single point, with a search for lower electronic states (235 atoms): 1,001 s on 32 vCPUs (AMD EPYC).", "r²SCAN+rVV10 single point, with a search for lower electronic states, 3 runs (199 to 222 atoms): 1,498 to 6,694 s each on 16 vCPUs (AMD EPYC, Intel Xeon).", "rev-vdW-DF2 single point, with a search for lower electronic states, 2 runs (199 to 212 atoms): 1,613 to 1,722 s each on 16 vCPUs (Intel Xeon).", "optB88-vdW single point, with a search for lower electronic states, 2 runs (199 to 212 atoms): 1,837 to 3,086 s each on 16 vCPUs (Intel Xeon).", "rev-vdW-DF2 single point of a molecule in the DFT code, with a search for lower electronic states (23 atoms): 19 s on 16 vCPUs (AMD EPYC).", "optB88-vdW single point of a molecule in the DFT code, with a search for lower electronic states (23 atoms): 19 s on 16 vCPUs (AMD EPYC).", "rev-vdW-DF2 single point, with a search for lower electronic states, 2 runs (222 to 235 atoms): 675 to 1,038 s each on 32 vCPUs (Intel Xeon).", "optB88-vdW single point, with a search for lower electronic states, 2 runs (222 to 235 atoms): 547 to 1,701 s each on 32 vCPUs (AMD EPYC, Intel Xeon)."]}